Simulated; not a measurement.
{"formula": "K6PbF8", "space_group": "R-3", "property": "refractive index and optical absorption", "method": {"name": "r²SCAN with spin–orbit coupling, by independent particles, with the shift that would give HSE06's gap without the coupling, and without excitons, local fields or phonons", "program": "dft", "known_error": "In our tests it missed 15 measured gaps of compounds of Tl, Pb or Bi by 0.4 eV on average, mostly too low, and eight refractive indices were 4% too high."}, "notes": ["Each transition is smeared by 0.1 eV, which limits how well an onset is placed.", "In our tests on five halides of Tl or Pb, HSE06's gap with the coupling was 0.4 to 1.0 eV narrower than the measured one.", "The remaining notes are on the crystal's structure and ground state.", "Without spin–orbit coupling, the gap in r²SCAN of a halide of Tl or Pb is typically about 10% too narrow.", "With spin–orbit coupling a gap in r²SCAN is usually too narrow, so it needn't be nearer the real one than the gap without."], "structure": {"cell": {"a": 7.777, "c": 16.069}, "sites": [["K", "18f", 0.0179, 0.4126, 0.9166], ["Pb", "3a", 0, 0, 0], ["F", "6c", 0, 0, 0.3364], ["F", "18f", 0.0119, 0.2613, 0.088]], "relaxed_in": "r²SCAN", "starting_structure": "a calculated one from the Alexandria database"}, "values": {"refractive_index_at_long_wavelengths": 1.5, "electronic_permittivity": 2.25, "refractive_index_at_589_nm": 1.52, "birefringence_at_long_wavelengths": 0.002, "birefringence_at_589_nm": 0.002, "abbe_number": 45, "onset_of_direct_absorption_at_1_per_μm_eV": 5.84, "onset_above_band_gap_eV": 0.02, "onset_of_direct_absorption_at_10_per_μm_eV": 5.84, "direct_absorption_at_589_nm_per_μm": 0, "efficiency_of_an_ideal_solar_cell_0.5_μm_thick_by_direct_absorption_percent": 0.0}, "ground_state": {"method": "r²SCAN", "program": "dft", "energy_above_hull_meV_per_atom": 53, "magnetic_order": "none"}, "notes_on_the_results": {"notes": ["Every transition is moved up by 0.90 eV, which without the coupling would make the least direct gap 6.47 eV, as in HSE06. The coupling narrows r²SCAN's least direct gap by 0.64 eV, to 4.93 eV, which the shift makes 5.84 eV. It narrows r²SCAN's band gap by 0.64 eV, and the same change turns the 6.45 eV in HSE06 into 5.81 eV.", "Up to 13 eV, the mean ε₂, smoothed by 0.1 eV, has peaks of 1.7 at 7.0 eV, 2.6 at 8.0 eV, 1.7 at 9.5 eV and 1.8 at 12.1 eV.", "Without the coupling, by the same functional and shift, absorption would reach 1 per μm at 6.47 eV, which is 0.02 eV above its band gap of 6.45 eV; the index at 589 nm would be 1.51; the Abbe number would be 51.3; a film's efficiency would be 0.0%."]}, "run_times": {"this_property": ["r²SCAN single point (15 atoms, 50 k-points): 8 s on 4 vCPUs (Intel Xeon).", "HSE06 single point with band energies (15 atoms, 3×3×3 k-mesh, bands at 3 k-points): 17 s on 16 vCPUs (Intel Xeon).", "r²SCAN+SOC single point with band energies (15 atoms, 50 k-points, with a search for the band edges over many further k-points): 15 s on 16 vCPUs (Intel Xeon).", "r²SCAN+SOC single point with independent-particle optics (15 atoms, 4×4×4 k-mesh, 12×12×12 k-mesh for the optics, 244 bands): 9.3 min on 16 vCPUs (Intel Xeon).", "r²SCAN single point with independent-particle optics (15 atoms, 4×4×4 k-mesh, 12×12×12 k-mesh for the optics, 122 bands): 79 s on 16 vCPUs (Intel Xeon).", "r²SCAN single point with independent-particle optics (15 atoms, 4×4×4 k-mesh, 122 bands, k·p interpolation between the k-points): 99 s on 4 vCPUs (Intel Xeon).", "Together these used 3.1 vCPU-hours."]}}